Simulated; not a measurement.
{"formula": "SrY2Si3O10", "space_group": "P2_1/m", "property": "refractive index and optical absorption", "method": {"name": "r²SCAN by independent particles, moved to HSE06's gap, without excitons, local fields, phonons or spin–orbit coupling", "program": "dft", "known_error": "In our tests on 54 crystals with direct gaps over 1.2 eV, it missed the refractive index measured below the gap by 3% on average, while Abbe numbers were about a quarter too high, and absorption near the edge was often only half the measured."}, "notes": ["The onsets share the error of HSE06's gap. In our tests on 19 crystals other than halides to which it gave over 6 eV, HSE06 missed the measured gap, mostly an edge of absorption, by 0.65 eV on average, and was usually too narrow.", "The remaining notes are on the crystal's structure and ground state.", "The gap in r²SCAN is typically 20 to 30% too narrow, by our tests."], "caution": "The crystal's structure or ground state is in some doubt; see the notes after the results.", "structure": {"cell": {"a": 5.432, "b": 11.851, "c": 6.819, "beta": 105.75}, "sites": [["Sr", "2e", 0.2293, 0.25, 0.5149], ["Y", "4f", 0.171, 0.5967, 0.184], ["Si", "2e", 0.4092, 0.25, 0.0275], ["Si", "4f", 0.3005, 0.5596, 0.7028], ["O", "2e", 0.1203, 0.25, 0.878], ["O", "2e", 0.6171, 0.25, 0.8968], ["O", "4f", 0.1156, 0.5465, 0.8548], ["O", "4f", 0.1476, 0.6243, 0.4987], ["O", "4f", 0.4213, 0.0605, 0.6696], ["O", "4f", 0.4465, 0.1396, 0.1791]], "relaxed_in": "r²SCAN", "starting_structure": "a guess, made by putting other elements into a known structure and scaling its cell"}, "values": {"refractive_index_at_long_wavelengths": 1.7, "electronic_permittivity": 2.88, "refractive_index_at_589_nm": 1.71, "refractive_index_at_589_nm_by_polarisation": {"along b": 1.7, "at 50° from a": 1.72, "at 34° from c": 1.72}, "birefringence_at_long_wavelengths": 0.024, "birefringence_at_589_nm": 0.025, "abbe_number": 65, "onset_of_direct_absorption_at_1_per_μm_eV": 6.97, "onset_above_band_gap_eV": 0.52, "onset_of_direct_absorption_at_10_per_μm_eV": 7.85, "direct_absorption_at_589_nm_per_μm": 0, "efficiency_of_an_ideal_solar_cell_0.5_μm_thick_by_direct_absorption_percent": 0.0}, "ground_state": {"method": "r²SCAN", "program": "dft", "energy_above_hull_meV_per_atom": 9, "magnetic_order": "none"}, "notes_on_the_results": {"notes": ["Every transition is moved up by 1.06 eV, which makes the least direct gap 6.57 eV, as in HSE06. The band gap in HSE06 is 6.45 eV, and without phonons nothing is absorbed between the two.", "The transition across r²SCAN's least direct gap, at Γ, is weak: its Kane energy 2|p|²/m is 0.22 eV, as a mean over polarisations. That is summed over the 2 transitions within about 0.03 eV of the lowest. The first transition at that point whose mean Kane energy is 1 eV or more lies 1.00 eV higher.", "Direct absorption that is under 1 per μm, but can still matter in a thick piece, begins at the least direct gap of 6.57 eV.", "Some polarisation reaches 1 per μm at 6.77 eV, and at 7.44 eV all of them do, a spread of 0.67 eV. The first polarisation lies at 22° from c and the last at 53° from a, 75° apart.", "Up to 14 eV, the mean ε₂, smoothed by 0.1 eV, has a peak of 3.9 at 11.9 eV.", "The remaining notes are on the crystal's structure and ground state.", "The crystal lies 9 meV per atom above another structure of this formula, a measured one (COD 9016530) in space group P-1."]}, "run_times": {"this_property": ["HSE06 single point with band energies (32 atoms, 12 k-points, bands at 6 k-points): 26 s on 16 vCPUs (AMD EPYC).", "r²SCAN single point with independent-particle optics (32 atoms, 40 k-points, 233 bands, k·p interpolation between the k-points): 45 s on 16 vCPUs (AMD EPYC).", "r²SCAN single point with independent-particle optics (32 atoms, 40 k-points, 1 k-point for the optics, 94 empty bands): 20 s on 16 vCPUs (AMD EPYC).", "Together these used 24 vCPU-minutes."]}}